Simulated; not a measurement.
{"formula": "Fe3Rh2Pt3", "space_group": "Immm", "property": "electric field gradients and quadrupole couplings", "method": {"name": "r²SCAN", "program": "dft", "known_error": "These runs use the DFT code's usual PAW data, as the ground state did."}, "notes": ["The gradients are for atoms at rest. Vzz is the tensor's principal value of largest size. A site's number counts its element's sites in the structure's order.", "Spin–orbit coupling is left out, which can move the gradients at and beside Pt. In our tests it moved some heavy elements' by next to nothing, and Bi's in Bi₂Se₃ by over half.", "The gradients are those of the magnetic state, whose order, uneven filling of the orbitals or slight distortion can give a site a gradient or an asymmetry that the structure's symmetry forbids. Where it makes a site's atoms differ, the largest is given.", "The remaining notes are on the crystal's structure and ground state.", "r²SCAN puts the magnetic metals Cr, Fe and Co too low in energy beside many of their compounds, so one that has been made can seem unstable, most of all where that element is among its competing phases.", "r²SCAN can give a metal moments that are too large, or that the real one lacks, and can choose the wrong order."], "caution": "Some of these results are doubtful; see the notes after them.", "values": {"sites": {"Fe1": {"Vzz_1e21_V_per_m2": -1.92, "asymmetry": 0.2}, "Fe2": {"Vzz_1e21_V_per_m2": -1.46, "asymmetry": 0.41}, "Rh": {"Vzz_1e21_V_per_m2": -1.87, "asymmetry": 0.17}, "Pt1": {"Vzz_1e21_V_per_m2": 7.88, "asymmetry": 0.51, "Vzz_axis": "along a"}, "Pt2": {"Vzz_1e21_V_per_m2": 6.8, "asymmetry": 0.39, "Vzz_axis": "along a"}}}, "structure": {"cell": {"a": 3.704, "b": 3.905, "c": 15.503}, "sites": [["Fe", "2a", 0, 0, 0], ["Fe", "4j", 0.5, 0, 0.3686], ["Rh", "4i", 0, 0, 0.2531], ["Pt", "2c", 0.5, 0.5, 0], ["Pt", "4j", 0.5, 0, 0.1227]], "relaxed_in": "r²SCAN", "starting_structure": "a calculated one from the Alexandria database"}, "ground_state": {"method": "r²SCAN", "program": "dft", "energy_above_hull_meV_per_atom": 39, "magnetic_order": "ferromagnetic"}, "notes_on_the_results": {"notes": ["By Löwdin's projections in the DFT code, Pt1's d orbitals hold 9.05 electrons, and dxy + dx²−y² − (dxz + dyz)/2 − dz² is −0.09, with z along the axis of Vzz; Pt2's d orbitals hold 9.01 electrons, and dxy + dx²−y² − (dxz + dyz)/2 − dz² is −0.06, with z along the axis of Vzz. These counts move charge from anions to cations, so they compare only between sites with like neighbours, and to about 0.03 electron. A positive imbalance makes Vzz more positive, but uneven p orbitals, which aren't counted, often outweigh it.", "The gradient at Pt1 and Pt2 is what is left of large parts that cancel.", "At Fe1, Fe2 and Rh, a coarser mesh of k-points may change the gradient by up to a quarter, or by 0.04 × 10²¹ V/m² where it is small.", "We haven't compared a gradient at Pt1 and Pt2 with measurement, so the known error doesn't cover it."]}, "run_times": {"this_property": ["r²SCAN single point with electric field gradients (8 atoms, 4,096 k-points, spin-polarised): 84 s on 16 vCPUs (Intel Xeon).", "r²SCAN single point with electric field gradients on a coarser k-mesh as a check (8 atoms, 1,600 k-points, spin-polarised): 49 s on 16 vCPUs (Intel Xeon).", "r²SCAN single point (8 atoms, 1,600 k-points, spin-polarised): 93 s on 16 vCPUs (AMD EPYC).", "Together these used 60 vCPU-minutes."]}}